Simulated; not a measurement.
{"formula": "KUVO6", "space_group": "P2_1/c", "property": "Bader charges", "method": {"name": "r²SCAN, with Bader's analysis of the density", "program": "our DFT code", "known_error": "In our tests on over 100 crystals, our DFT code's and VASP's mean charges of an element differed by 0.01 e in the median, and by about 0.3 e at most, in perchlorates, where our DFT code's match a calculation with all the electrons."}, "notes": ["Sites are numbered by element in the order of the structure's list, and are given only where an element's atoms differ by 0.05 e or more.", "A Bader charge is not an oxidation state: in a salt it's usually smaller, and in an alloy it also counts how the atoms share the space.", "Our own script averages the atoms' charges, and gives any maximum of the density on a bond between two like atoms of a non-metal or metalloid to those atoms.", "The values leave out spin–orbit coupling.", "The remaining notes are on the crystal's structure and ground state.", "Where empty 5f levels set the gap, that in r²SCAN can be far narrower than a hybrid functional's, and we haven't tested it against measurement.", "With spin–orbit coupling a gap in r²SCAN is usually too narrow, so it needn't be nearer the real one than the gap without."], "caution": "The crystal's structure or ground state is in some doubt; see the notes after the results.", "values": {"mean_charges_e": {"K": 0.91, "U": 3.06, "V": 2.28, "O": -1.04}, "charges_of_unlike_sites_e": {"O1": -0.89, "O2": -0.96, "O3": -0.98, "O4": -1.15, "O5": -1.12, "O6": -1.15}, "mean_basin_volumes_Å3": {"K": 21.2, "U": 14.1, "V": 7.1, "O": 16.6}}, "structure": {"cell": {"a": 7.079, "b": 8.28, "c": 10.502, "beta": 102.88}, "sites": [["K", "4e", 0.0061, 0.1758, 0.3136], ["U", "4e", 0.4994, 0.5201, 0.683], ["V", "4e", 0.3808, 0.6446, 0.0167], ["O", "4e", 0.1542, 0.6204, 0.9505], ["O", "4e", 0.2484, 0.037, 0.1614], ["O", "4e", 0.2477, 0.0762, 0.7923], ["O", "4e", 0.3994, 0.7079, 0.1865], ["O", "4e", 0.4467, 0.6554, 0.4804], ["O", "4e", 0.5251, 0.5588, 0.9028]], "relaxed_in": "r²SCAN", "starting_structure": "a calculated one from the Materials Project"}, "ground_state": {"method": "r²SCAN", "program": "our DFT code", "energy_above_hull_meV_per_atom": 9, "magnetic_order": "none"}, "notes_on_the_results": {"notes": ["The basins leave out 5% of the cell, where the density is under 0.001 electrons per bohr³.", "The remaining notes are on the crystal's structure and ground state.", "The crystal lies 9 meV per atom above another structure of this formula, one from the Materials Project in space group P2_1/c too but with its atoms arranged differently.", "The ground state's band edges weren't searched for again with spin–orbit coupling, so its gap with that may be too wide."]}, "run_times": {"this_property": ["Our DFT code, r²SCAN single point with Bader charges (36 atoms, 72 k-points): 64 s on 16 vCPUs (Intel Xeon)."]}}